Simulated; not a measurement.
{"formula": "ZrTi2Ni2Pd2As4", "space_group": "Pm", "property": "orbital make-up of the electronic states", "method": {"name": "r²SCAN, with Löwdin's projections of the states", "program": "our DFT code", "known_error": "In our tests on 61 crystals, our DFT code and VASP agreed within 0.05 eV on a centre and 1 point on a share nine times in ten, but another choice of orbitals often changes a share by 10 to 60% of itself, and typically moves a centre by 0.1 eV, or by 0.3 for an early metal's d and 0.7 for a metal's p."}, "notes": ["Our DFT code projects the states on free atoms' orbitals, made orthogonal by Löwdin's method, and our own script averages over energy, so counts and shares are approximate.", "A shell's centre is the mean energy of the middle 80% of its filled states, over all its element's atoms, and its marks are the means around their 10% and 90% points. Its count includes its share of the bonds, so a formally empty shell has one too.", "Energies are from the Fermi level, and states are counted down to −12 eV, or −17 for Zr 4d, Ti 3d, As 4s and As 4p. A shell may have gaps between its marks, so its centre is a mean and needn't be a level. Weight in a distant band can pull a mark far out, and the centre too.", "Densities of states are of both spins, and are converged to about 5%, except beside narrow peaks and in dips. Those at the Fermi level are averaged over about 0.1 eV, so beside a steep edge they take in its tail.", "The rest of the states lies in shells that aren't named, such as most elements' outer s, or in no orbital, as between the atoms. Most metals' empty p shells aren't projected on, so their neighbours' counts and shares take in part of that weight."], "values": {"filled_shells": {"Zr 4d": {"electrons_per_atom": 3.1, "centre_eV": -3.04, "lower_mark_eV": null, "upper_mark_eV": -0.7}, "Ti 3d": {"electrons_per_atom": 2.9, "centre_eV": -2.23, "lower_mark_eV": -6.0, "upper_mark_eV": -0.5}, "Ni 3d": {"electrons_per_atom": 8.9, "centre_eV": -2.23, "lower_mark_eV": -4.1, "upper_mark_eV": -0.9}, "Pd 4d": {"electrons_per_atom": 9.2, "centre_eV": -3.75, "lower_mark_eV": -5.6, "upper_mark_eV": -1.8}, "As 4s": {"electrons_per_atom": 1.6, "centre_eV": -12.15, "lower_mark_eV": -13.0, "upper_mark_eV": -8.0}, "As 4p": {"electrons_per_atom": 3.8, "centre_eV": -4.29, "lower_mark_eV": -6.4, "upper_mark_eV": -1.3}}, "states_at_the_fermi_level_per_eV_per_atom": 0.2, "mean_states_per_eV_per_atom_in_ranges_from_the_fermi_level": {"−1.5 to 0 eV": 0.66, "−0.3 to 0 eV": 0.21, "0 to 0.3 eV": 0.52, "0 to 1.5 eV": 0.73}, "shares_at_the_fermi_level_percent": {"Ti 3d": 43, "Ni 3d": 18, "As 4p": 13, "Zr 4d": 12, "Pd 4d": 8, "As 4s": 1, "the rest": 5}, "states_at_the_fermi_level_per_eV_per_atom_of_its_element": {"Zr 4d": 0.26, "Ti 3d": 0.47, "Ni 3d": 0.19, "Pd 4d": 0.087, "As 4s": 0.005, "As 4p": 0.072}}, "structure": {"cell": {"a": 6.371, "b": 3.783, "c": 7.387, "beta": 91.23}, "sites": [["Zr", "1a", 0, 0, 0], ["Ti", "1a", 0.4976, 0, 0.1418], ["Ti", "1b", 0.5599, 0.5, 0.5022], ["Ni", "1a", 0.8919, 0, 0.3705], ["Ni", "1b", 0.1723, 0.5, 0.2664], ["Pd", "1a", 0.3977, 0, 0.7497], ["Pd", "1b", 0.6822, 0.5, 0.8789], ["As", "1a", 0.2707, 0, 0.4318], ["As", "1a", 0.8085, 0, 0.672], ["As", "1b", 0.2882, 0.5, 0.96], ["As", "1b", 0.7862, 0.5, 0.2123]], "relaxed_in": "r²SCAN", "starting_structure": "a calculated one from the Open Quantum Materials Database"}, "ground_state": {"method": "r²SCAN", "program": "our DFT code", "energy_above_hull_meV_per_atom": 37, "magnetic_order": "none"}, "notes_on_the_results": {"notes": ["Part of Zr 4d lies far down, among the s bands, which pull its lower mark down to −8.0 eV, so that isn't given as a value.", "Within 1.5 eV of the Fermi level the density of states, per eV and atom and averaged over about 0.1 eV, is highest (1.07) at +1.35 eV. Within 1.5 eV of the Fermi level it is lowest (0.19) at −0.05 eV."]}, "run_times": {"this_property": ["Our DFT code, r²SCAN single point with density of states (11 atoms, 270 k-points, 1,683-point k-mesh for the density of states): 2.4 min on 16 vCPUs (Intel Xeon)."]}}